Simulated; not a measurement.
{"formula": "GaP", "space_group": "F-43m", "property": "a dopant's or impurity's charge states, levels and formation energy", "of": {"defect": "Na on Ga's site"}, "series": ["Guests on Ga's site in GaP (F-43m)", "Na on Ga's site in different crystals"], "results": {"r²SCAN": {"method": {"name": "r²SCAN supercell at one k-point, searched from several starting structures in PBEsol, corrected for its size, and set against HSE06's band edges, with the energies of the states that are stable or nearly so from a larger supercell of 128 atoms", "program": "VASP 6.6.1 for the supercells and the alignment of the band edges, and our DFT code for the host's permittivities, gap in HSE06 and competing phases, with our own scripts for the search, the relaxations and the size correction", "known_error": "As it's run here, against 16 measured levels of s and p elements on a site (12 in Si or Ge), this method was 0.09 eV off on average, or 7% of the gap (34% at worst), where guessing mid-gap is 31% off. That passed our mark. It gave no value for 2 more. The tests of the method as it's run here weren't blind: the calculation, and our rules for which values count, were refined after results on those cases had been seen, though nothing was fitted to them. Localised holes have come out as much as 0.8 eV too deep, which for Zn in Ga₂O₃ was 108% of the measured depth. Formation energies were checked only for 8 interstitial 3d metals in Si, and were 0.43 eV (16%) from measured ones on average, and mostly too low.", "formation_energies": "They are VASP's, all shifted by under 0.01 eV, which is our DFT code's difference from it on single points at a charge of −2, each with its own elements. That is because VASP's PAW files here are lighter."}, "values": {"host_band_gap_in_HSE06_eV": 2.26, "stable_charges": [0, -1, -2], "transition_levels": [{"charges": "0/-1", "above_valence_band_eV": null, "below_conduction_band_eV": null}, {"charges": "-1/-2", "rests_on": "the carrier's orbital in the distorted cell without it, which avoids self-interaction", "above_valence_band_eV": 0.99, "below_conduction_band_eV": 1.27, "kind": "hole localised at the defect"}], "formation_energy_with_fermi_level_at_valence_band_top_eV": {"+2": 4.05, "0": 3.42, "-1": 3.7, "-2": 4.69}, "formation_energy_with_fermi_level_in_mid_gap_eV": 2.43, "growth_for_these_energies": {"favours_the_defect": "most", "chemical_potentials_from_elements_at_0_K_eV": {"Na": -0.58, "Ga": -0.61}, "in_equilibrium_with": ["solid NaP from the Materials Project"]}, "unpaired_electrons": {"0": 2, "-1": 1, "-2": 0}}, "bader_charges": {"method": "Bader's partition of r²SCAN's density in our DFT code, on VASP's structures and spins, in units of e. They are usually much smaller than formal charges.", "by_the_cell's_charge": {"0": {"guest": 0.79, "atom_that_it_replaces": 0.92, "nearest_neighbours": [{"element": "P", "count": 4, "mean_charge": -0.92, "in_the_perfect_crystal": -0.92}]}, "−2": {"guest": 0.78, "atom_that_it_replaces": 0.92, "nearest_neighbours": [{"element": "P", "count": 4, "mean_charge": -1.06, "in_the_perfect_crystal": -0.92}]}}}, "second_code": {"method": "Our DFT code repeated the stable states in r²SCAN as single points on VASP's structures and spins, with its own PAW files and its own energies of the elements. It then searched each for a lower electronic state, with the spin free and the atoms held. The structures, the band edges, any change in a larger supercell and any hydrogen-like estimate are taken from the first calculation, so those aren't checked. For a localised carrier only the closed shell at its structure was repeated, since its energy is taken from that.", "levels_above_valence_band": {"(−1/−2)": {"VASP_eV": 0.99, "dft_eV": 0.97, "difference_as_percent_of_the_gap": -0.8}}, "formation_energy_from_the_elements_in_mid_gap": {"VASP_eV": 2.46, "dft_eV": 2.46, "difference_as_percent": 0.2}, "search_by_charge": {"0": "It found no state more than 0.05 eV lower.", "−2": "It found no state more than 0.05 eV lower."}}}, "HSE06": {"method": {"name": "HSE06 supercell at one k-point, with the atoms relaxed from where r²SCAN left them after a search in PBEsol, and also from where the other hybrid did, and corrected for its size, with r²SCAN's changes of energy in a larger supercell of 128 atoms", "program": "Our DFT code, after the semilocal runs in VASP 6.6.1, with our own scripts for the search, the relaxations and the size correction", "known_error": "As it's run here, against 18 measured levels of s and p elements on a site (13 in Si or Ge), this method was 0.08 eV off on average, or 9% of the gap (36% at worst), and mostly too high, where guessing mid-gap is 32% off. That passed our mark. The tests of the method as it's run here weren't blind: the calculation, and our rules for which values count, were refined after results on those cases had been seen, though nothing was fitted to them. It usually binds a localised hole less deeply than the study in r²SCAN does."}, "values": {"host_band_gap_eV": 2.26, "stable_charges": [1, 0, -1, -2], "transition_levels": [{"charges": "+1/0", "above_valence_band_eV": 0.1, "below_conduction_band_eV": 2.16, "doubt": "One of its states may have a widely spread carrier, so it is less sure"}, {"charges": "0/-1", "above_valence_band_eV": 0.49, "below_conduction_band_eV": 1.77, "doubt": "One of its states may have a widely spread carrier, so it is less sure"}, {"charges": "-1/-2", "above_valence_band_eV": 0.83, "below_conduction_band_eV": 1.43}], "capture_of_a_carrier": {"charge_before": -1, "captures": "electron", "zero_phonon_line_eV": 1.43, "relaxation_energy_eV": 0.24, "mean_phonon_energy_meV": 27, "huang_rhys_factor": 9.0, "classical_barrier_to_nonradiative_capture_eV": 1.46, "emission_peak_if_radiative_eV": 1.19, "emission_width_at_300_K_eV": 0.27}}}, "DD-RSH-CAM": {"method": {"name": "DD-RSH-CAM supercell at one k-point, with the atoms relaxed from where r²SCAN left them after a search in PBEsol, and also from where the other hybrid did, and corrected for its size, with r²SCAN's changes of energy in a larger supercell of 128 atoms", "program": "Our DFT code, after the semilocal runs in VASP 6.6.1, with our own scripts for the search, the relaxations and the size correction", "known_error": "As it's run here, against 16 measured levels of s and p elements on a site (13 in Si or Ge), this method was 0.10 eV off on average, or 10% of the gap (42% at worst), and mostly too high, where guessing mid-gap is 31% off. That passed our mark. It gave no value for 2 more. The tests of the method as it's run here weren't blind: the calculation, and our rules for which values count, were refined after results on those cases had been seen, though nothing was fitted to them. Localised holes have come out over 1 eV too deep, which for Li in MgO is over 150% of the measured depth."}, "values": {"host_band_gap_eV": 2.31, "stable_charges": [0, -1, -2], "further_charges_may_be_stable": true, "transition_levels": [{"charges": "0/-1", "above_valence_band_eV": 0.56, "below_conduction_band_eV": 1.75, "doubt": "One of its states may have a widely spread carrier, so it is less sure"}, {"charges": "-1/-2", "above_valence_band_eV": 0.93, "below_conduction_band_eV": 1.38}]}}}, "formation_energy_from_the_elements_in_mid_gap": {"about": "The guest comes from its element at 0 K, and any atom that it replaces returns to its own, so no compound limits their chemical potentials. The Fermi level is in the middle of HSE06's gap, and each method has its own lowest charge there. The elements have r²SCAN's structures and magnetic orders in each method, but for weak moments and moves worth under 0.05 eV, and any change that r²SCAN found in a larger supercell is added in each. Unless it's noted otherwise, the r²SCAN and rev-vdW-DF2 values are VASP's, shifted by our DFT code's difference from it on single points in r²SCAN. The HSE06 value comes from the same code and supercells as its levels, with no dispersion forces. The rev-vdW-DF2 value comes from single points in VASP on r²SCAN's structures and spins, at each charge within 0.5 eV of the lowest in r²SCAN. HSE06's and rev-vdW-DF2's formation energies haven't been checked against measurements.", "r²SCAN": {"program": "VASP, shifted towards our DFT code", "charge": -2, "energy_eV": 2.46}, "HSE06": {"program": "our DFT code", "charge": -2, "energy_eV": 2.71, "by_charge_with_fermi_level_at_valence_band_top_eV": {"+1": 3.55, "0": 3.66, "−1": 4.14, "−2": 4.97}}, "rev-vdW-DF2": {"program": "VASP, shifted towards our DFT code", "charge": -2, "energy_eV": 2.36}, "agreement": {"on_the_sign": "they agree", "spread_eV": 0.35, "spread_as_percent_of_the_mean_size": 14}}, "explaining_quantities": {"about": "These are for the first supercell, and the charges that came out stable, except those whose energy is only an estimate. Each functional relaxes from the last one's structure, and stops once it's predicted to gain under 8 meV more (16 in r²SCAN, after its first step), so distances may be a few hundredths of an Å off its own minimum, or still the last one's. One k-point can split bonds that should be equal, by as much as 6% for a soft centre in a narrow gap, and so a splitting of that size doesn't show a real distortion. A guest's move off its site may be false too. Orbitals are Kohn–Sham ones at the supercell's one k-point, which misses the band edges, and count from that functional's own valence-band top with no correction for the cell's charge, so they aren't transition levels. The nearest atoms needn't all be bonded.", "host_band_edges_on_r²SCAN's_structure_with_the_mean_potentials_aligned": {"r²SCAN": {"valence_band_top_eV": 0.0, "conduction_band_bottom_eV": 1.85}, "HSE06": {"valence_band_top_eV": -0.25, "conduction_band_bottom_eV": 2.01}}, "host_static_permittivity_in_r²SCAN_principal_values": [11.4, 11.4, 11.4], "r²SCAN": {"moments_and_shares": "within VASP's atomic spheres", "nearest_atoms_of_the_replaced_atom_Å": {"P": [2.36, 2.36, 2.36, 2.36]}, "by_charge": {"0": {"nearest_atoms_Å": {"P": [2.58, 2.58, 2.63, 2.64]}, "guest_off_its_site_Å": 0.43, "largest_move_of_a_host_atom_Å": 0.44, "the_cell's_moment_μB": 2, "moment_on_the_guest_μB": 0.02, "highest_filled_orbital": {"eV": 0.0, "percent_on_the_guest": 0}, "lowest_empty_orbital": {"eV": 0.32, "percent_on_the_guest": 2}}, "-1": {"nearest_atoms_Å": {"P": [2.53, 2.54, 2.57, 2.57]}, "guest_off_its_site_Å": 0.36, "largest_move_of_a_host_atom_Å": 0.47, "percent_of_the_trapped_carrier_on_the_guest": 3}, "-2": {"nearest_atoms_Å": {"P": [2.5, 2.5, 2.51, 2.52]}, "guest_off_its_site_Å": 0.06, "largest_move_of_a_host_atom_Å": 0.18, "the_cell's_moment_μB": 0, "highest_filled_orbital": {"eV": 0.43, "percent_on_the_guest": 2}, "lowest_empty_orbital": {"eV": 2.3, "percent_on_the_guest": 0}}}}, "HSE06": {"moments_and_shares": "Hirshfeld's and Voronoi's, in our DFT code", "nearest_atoms_of_the_replaced_atom_Å": {"P": [2.36, 2.36, 2.36, 2.36]}, "by_charge": {"+1": {"nearest_atoms_Å": {"P": [2.68, 2.69, 2.76, 2.8]}, "guest_off_its_site_Å": 0.75, "largest_move_of_a_host_atom_Å": 1.06, "the_cell's_moment_μB": 1, "moment_on_the_guest_μB": 0.03, "highest_filled_orbital": {"eV": -0.23, "percent_on_the_guest": 1}, "lowest_empty_orbital": {"eV": 0.71, "percent_on_the_guest": 5}}, "0": {"nearest_atoms_Å": {"P": [2.58, 2.58, 2.61, 2.61]}, "guest_off_its_site_Å": 0.4, "largest_move_of_a_host_atom_Å": 0.43, "the_cell's_moment_μB": 2, "moment_on_the_guest_μB": 0.09, "highest_filled_orbital": {"eV": -0.09, "percent_on_the_guest": 1}, "lowest_empty_orbital": {"eV": 0.64, "percent_on_the_guest": 7}}, "-1": {"nearest_atoms_Å": {"P": [2.53, 2.54, 2.55, 2.56]}, "guest_off_its_site_Å": 0.36, "largest_move_of_a_host_atom_Å": 0.48, "the_cell's_moment_μB": 1, "moment_on_the_guest_μB": 0.04, "highest_filled_orbital": {"eV": 0.17, "percent_on_the_guest": 6}, "lowest_empty_orbital": {"eV": 0.93, "percent_on_the_guest": 7}}, "-2": {"nearest_atoms_Å": {"P": [2.49, 2.49, 2.5, 2.51]}, "guest_off_its_site_Å": 0.07, "largest_move_of_a_host_atom_Å": 0.16, "the_cell's_moment_μB": 0, "highest_filled_orbital": {"eV": 0.31, "percent_on_the_guest": 5}, "lowest_empty_orbital": {"eV": 2.73, "percent_on_the_guest": 0}}}}, "DD-RSH-CAM": {"moments_and_shares": "Hirshfeld's and Voronoi's, in our DFT code", "nearest_atoms_of_the_replaced_atom_Å": {"P": [2.36, 2.36, 2.36, 2.36]}, "by_charge": {"+1": {"is_settled": false, "nearest_atoms_Å": {"P": [2.7, 2.71, 2.78, 2.8], "Ga": [3.32]}, "guest_off_its_site_Å": 0.85, "largest_move_of_a_host_atom_Å": 1.09, "the_cell's_moment_μB": 1, "moment_on_the_guest_μB": 0.03, "highest_filled_orbital": {"eV": -0.19, "percent_on_the_guest": 3}, "lowest_empty_orbital": {"eV": 0.74, "percent_on_the_guest": 4}}, "0": {"nearest_atoms_Å": {"P": [2.57, 2.57, 2.59, 2.6]}, "guest_off_its_site_Å": 0.42, "largest_move_of_a_host_atom_Å": 0.42, "the_cell's_moment_μB": 2, "moment_on_the_guest_μB": 0.09, "highest_filled_orbital": {"eV": -0.08, "percent_on_the_guest": 1}, "lowest_empty_orbital": {"eV": 0.76, "percent_on_the_guest": 7}}, "-1": {"nearest_atoms_Å": {"P": [2.52, 2.53, 2.54, 2.54]}, "guest_off_its_site_Å": 0.38, "largest_move_of_a_host_atom_Å": 0.48, "the_cell's_moment_μB": 1, "moment_on_the_guest_μB": 0.04, "highest_filled_orbital": {"eV": 0.18, "percent_on_the_guest": 6}, "lowest_empty_orbital": {"eV": 1.06, "percent_on_the_guest": 7}}, "-2": {"nearest_atoms_Å": {"P": [2.47, 2.47, 2.49, 2.49]}, "guest_off_its_site_Å": 0.07, "largest_move_of_a_host_atom_Å": 0.15, "the_cell's_moment_μB": 0, "highest_filled_orbital": {"eV": 0.32, "percent_on_the_guest": 5}, "lowest_empty_orbital": {"eV": 2.79, "percent_on_the_guest": 0}}}}}, "structure": {"host": {"relaxed_in": "r²SCAN", "relaxed_by": "our DFT code", "cell": {"a": 5.452}, "sites": [["Ga", "4a", 0, 0, 0], ["P", "4c", 0.25, 0.25, 0.25]], "starting_structure": "a measured one from the Crystallography Open Database"}, "defect_in_r²SCAN": {"supercell_vectors_Å": [[-8.178, 0.0, 8.178], [0.0, 8.178, 8.178], [-8.178, 8.178, 0.0]], "the_16_nearest_atoms_from_the_guest_by_charge_Å": {"0": [["P", -1.66, -1.19, 1.57], ["P", 1.57, -1.19, -1.66], ["P", 1.35, 1.82, 1.35], ["P", -1.38, 1.77, -1.39], ["Ga", 2.75, -2.35, -0.03], ["Ga", -0.03, -2.35, 2.75], ["Ga", -2.84, -2.34, -0.07], ["Ga", -0.07, -2.34, -2.84], ["Ga", 2.68, 0.47, 2.68], ["Ga", -2.74, 0.48, -2.74], ["Ga", -2.81, 0.46, 2.72], ["Ga", 2.72, 0.46, -2.81], ["Ga", -0.04, 3.13, 2.65], ["Ga", 2.65, 3.14, -0.04], ["P", 1.32, -3.66, 1.32], ["Ga", -2.72, 3.11, -0.06]], "-1": [["P", 1.53, -1.28, -1.55], ["P", -1.61, -1.15, 1.58], ["P", 1.27, 1.71, 1.44], ["P", -1.46, 1.69, -1.28], ["Ga", 2.69, -2.44, 0.09], ["Ga", -0.12, -2.44, -2.72], ["Ga", -0.14, -2.4, 2.84], ["Ga", -2.87, -2.4, 0.11], ["Ga", 2.66, 0.39, -2.68], ["Ga", 2.59, 0.4, 2.79], ["Ga", -2.81, 0.4, -2.62], ["Ga", 2.59, 3.05, 0.13], ["Ga", -0.15, 3.04, -2.61], ["Ga", -2.84, 0.34, 2.82], ["Ga", -0.07, 3.02, 2.76], ["Ga", -2.78, 3.02, 0.05]], "-2": [["P", -1.48, -1.4, 1.45], ["P", 1.46, -1.39, -1.48], ["P", 1.43, 1.51, 1.42], ["P", -1.43, 1.5, -1.44], ["Ga", -0.06, -2.66, 2.71], ["Ga", 2.72, -2.66, -0.07], ["Ga", 2.71, 0.11, 2.7], ["Ga", -2.74, -2.67, 0.03], ["Ga", 0.04, -2.66, -2.75], ["Ga", -2.72, 0.11, -2.73], ["Ga", -2.74, 0.02, 2.71], ["Ga", 2.72, 0.02, -2.75], ["Ga", 0.03, 2.78, 2.7], ["Ga", 2.71, 2.79, 0.02], ["Ga", -2.73, 2.78, -0.06], ["Ga", -0.05, 2.78, -2.73]]}}}, "notes": {"on all the methods": ["Charges from +2 to −2 were calculated, in a supercell of 54 atoms whose images lie 11.6 Å apart. There, at one mean-value k-point, away from Γ, VASP relaxed 67 defect structures with PBEsol, and then, with r²SCAN, the best at each charge that the defect held. A relaxation stops, often at its first step in the second functional, once it is predicted to gain under 4 meV more in the first or 8 meV in the second (16 after its first step), and that gain is counted. One that runs out of steps may have up to 50 meV left. The size correction (after Kumagai and Oba) uses a static permittivity of 11.4. Of the structures in PBEsol, 44 began from random distortions, at charges of +2, +1, 0, −1 and −2. Where PBEsol left other forms near the best there, the lowest few were relaxed in r²SCAN too. Last, seven in PBEsol began from the best structure of a nearby charge. That stage found no clearly lower state that is counted. Since the first supercell's size can decide between close structures, two more of them, at a charge of −2, were relaxed in r²SCAN in a larger one too. No clearly lower state came of that.", "At a charge of +2 the larger supercell changed the energy by far more than is usual, so the two cells may have relaxed to different structures, and the energies and levels there are less sure.", "Only the nearest neighbours are listed, so longer bonds may be left out.", "Every value leaves out spin–orbit coupling, which in r²SCAN narrows the host's gap by 0.03 eV (1%).", "The host was relaxed with its symmetry kept. On a coarser k-mesh that both codes took, VASP's gap with the supercell's PAW files differs from our DFT code's in HSE06 by +0.000 eV (+0.0%), and in DD-RSH-CAM by +0.011 eV (+0.5%).", "DD-RSH-CAM's share of exact exchange comes from the electronic permittivity in r²SCAN, and wasn't made self-consistent. Fitted to the screening in the random-phase approximation on r²SCAN's bands, its inverse range is 1.25 Å⁻¹.", "The search can still miss a lower structure. In 91 settled defects of a random sample, twelve further random starting structures at each charge that they held lowered the least energy at some Fermi level by over 0.1 eV in 11, in r²SCAN's first supercell. The median of those falls was 0.4 eV (17% of the gap), and the largest 1.9 eV. Counting unstable charges too, 27 of 424 states fell by over 0.1 eV. This record's values include no such further random structures.", "To scale any error here, 0.1 eV is 4.4% of this crystal's gap in HSE06. The tests and other runs of ours that the methods' notes cite mostly used earlier builds of the programs."], "on r²SCAN": ["Aligned by the mean electrostatic potential, HSE06's valence-band top lies 0.25 eV below r²SCAN's, and its conduction-band bottom 0.16 eV above r²SCAN's, whose gap is 1.85 eV with the supercell's settings. Unless it is said below, a deep level stays put while those edges move, so its depth changes by that edge's shift.", "With r²SCAN, VASP also relaxed the states that are stable or nearly so in a larger supercell, of 128 atoms whose images lie 15.4 Å apart, and corrected them likewise. That changed their energies by +0.67 eV at +2, +0.32 eV at +1, +0.09 eV at 0, +0.02 eV at −1, +0.03 eV at −1 with the hole trapped and −0.14 eV at −2. The results include those changes, while the structures are the first cell's. Any other charge takes the change of the nearest one that was repeated without a trapped carrier. Counting from the valence-band top, the first cell alone gave (+1/0) at 0.19 eV; (0/−1) unsettled at 0.34 eV; (−1/−2) at 1.16 eV. A still larger cell might move (−1/−2) and the formation energy by up to as much again, either way.", "The level (0/−1) isn't settled, since if the localised hole comes out too deep, it comes out too near the valence band. The crossing (0/−2) doesn't depend on that, and lies 0.64 eV above the valence-band top. At the level (−1/−2) the hole is localised on and around one P (one with 3 Ga and 1 Na neighbours). Its energy is taken from the orbital that it empties, in the distorted cell with that orbital filled, since r²SCAN would spread it out, and moves with the valence-band top from r²SCAN to HSE06. At a charge of 0 the hole has a wide orbital made of the band's own states, so that hole's energy is counted from the valence-band top, and moves with it from r²SCAN to HSE06.", "At a charge of −2, it has 4 P at 2.51 Å, where Ga had 4 P at 2.36 Å. At a charge of 0, with two unpaired electrons and 57% of the atoms' spin on three P, it has 4 P at 2.58 to 2.64 Å, where Ga had 4 P at 2.36 Å, and lies 0.4 Å off the site. At a charge of −1 the defect has the localised hole. 36% of its orbital is on one P, with 24% in all on two more P, up to 4.4 Å away. The first P's 3 bonds to Ga, of 2.29 Å, lengthen by 0.04 Å, and its bond to Na, of 2.50 Å, lengthens by 0.03 Å. The P moves 0.22 Å relative to those neighbours.", "At a charge of +2 it or the atoms near it can rearrange, but the best such structure that was found misses being stable by 0.63 eV where it comes nearest: it has 5 P at 2.69 to 3.17 Å and 1 Ga at 3.08 Å, where Ga had 4 P at 2.36 Å, and lies 1.3 Å off the site, and 2 P atoms have moved 1.1 to 1.2 Å off their sites, and two P have formed a bond of 2.28 Å.", "The following capture's numbers are only for information, and aren't settled, since the carrier is loosely trapped, and in an earlier test in GaN such a one's emission came out 0.8 eV too low, or 23% of its gap. At a charge of −1 the defect can capture an electron from the conduction-band bottom, which frees 1.27 eV. The atoms then move, by 3.1 amu^½ Å in mass-weighted distance, and give 0.24 eV to phonons, so the emission peaks at 1.03 eV. That relaxation includes its change of +0.02 eV from the first supercell to the larger one in r²SCAN, since that cell changed the two charges' energies unequally. Of the first supercell's 0.22 eV, 0.03 eV is the correction for the cell's size, mostly for the ions' polarisation beyond it. The motion and its forces are only those within the cell. By the forces that set off that motion, the phonons' mean energy is 26 meV, and so the Huang–Rhys factor is 9.1. That makes the band 0.19 eV wide at half its height in the cold, and 0.27 eV at 300 K. The two states' parabolas cross 1.1 eV up, which is the classical barrier to capture without light. Any error in HSE06's gap passes into these energies.", "These numbers aren't settled, and are only for information. Counted from the valence-band top, the runs put the level (0/−1) at 0.28 eV.", "With the Fermi level at the valence-band top, the formation energy is 3.46 eV at a charge of +1. By these runs that charge is never stable, and in a larger cell the defect may not keep it.", "In GaN, two holes that spread as far over their neighbours as this one still came out about 0.2 eV too deep, or 6% of its gap, in the larger supercell.", "The chemical potentials rest on energies at 0 K in r²SCAN, by our DFT code, of the elements, the host and any competing phases, each relaxed within its symmetry and searched for lower magnetic states in small cells. Those phases were picked from lists of known and predicted crystals by earlier calculations and learned potentials' estimates, so one may have been missed. Unmeasured cells that seem to be only the host with a little of the guest weren't counted.", "The formation energy depends only on the difference between the two chemical potentials, and other pairs may give the same."], "on HSE06": ["Our DFT code then relaxed the perfect cell and eight of the defect's structures in HSE06, on the same lattice. The perfect cell's atoms hardly moved. The valence-band top is the perfect cell's highest level, moved by HSE06's step from its k-point to the true top, and the gap of 2.3 eV is HSE06's by our DFT code.", "At each structure's end our DFT code searched for a lower electronic state, with the net spin free. The atoms were held in that search, so it can miss a state that is lower only once they have moved. For the states that count it found none more than 0.03 eV lower.", "At a charge of +1 the defect was also relaxed from the structure and spin that it has in DD-RSH-CAM, which gave no clearly lower state that it holds tightly.", "With r²SCAN, VASP also relaxed the states that are stable or nearly so in a larger supercell, of 128 atoms whose images lie 15.4 Å apart, and corrected them likewise. That changed their energies by +0.67 eV at +2, +0.32 eV at +1, +0.09 eV at 0, +0.03 eV at −1 and −0.14 eV at −2. HSE06 wasn't run in that cell, and its energies at those charges are given the same changes. A still larger cell might move a level by up to as much again, either way. Any other charge takes the change of the nearest one that was repeated without a trapped carrier. Where its own hole is spread and not trapped, that state takes the change of the one without it.", "Counting from the valence-band top, the study from r²SCAN's energies, in the same gap, has (0/−1) unsettled at 0.28 eV; (−1/−2) at 0.99 eV. That study's energy at a charge of −1 isn't plain r²SCAN's, whose self-interaction tends to spread a carrier. The trapped hole's energy is taken from its orbital, as calculated in the same structure without that carrier.", "At a charge of −2, it has 4 P at 2.50 Å, where Ga had 4 P at 2.36 Å. At a charge of −1, with one unpaired electron and 42% of the atoms' spin on one P, it has 4 P at 2.53 to 2.56 Å, where Ga had 4 P at 2.36 Å, and lies 0.4 Å off the site. At a charge of 0, with two unpaired electrons and 48% of the atoms' spin on two P, it has 4 P at 2.58 to 2.61 Å, where Ga had 4 P at 2.36 Å, and lies 0.4 Å off the site. At a charge of +1, with one unpaired electron and 49% of the atoms' spin on one P, it has 4 P at 2.68 to 2.80 Å, where Ga had 4 P at 2.36 Å, and lies 0.8 Å off the site, and one P atom has moved 1.1 Å away from the defect's site, and two P have formed a bond of 2.24 Å.", "At a charge of +2 it can rearrange, but the best such structure that was found misses being stable by 0.69 eV where it comes nearest: it has 5 P at 2.67 to 3.17 Å and 1 Ga at 3.10 Å, where Ga had 4 P at 2.36 Å, and lies 1.3 Å off the site, and 2 P atoms have moved 1.1 to 1.2 Å off their sites, and two P have formed a bond of 2.27 Å.", "The defect's own relaxation in HSE06 gained 0.02 eV at +2, 0.06 eV at +1, 0.01 eV at 0, 0.00 eV at −1 and 0.00 eV at −2. With self-interaction taken out, the study in r²SCAN traps a hole 0.99 eV from the valence-band top, at a charge of −1. Methods can differ by half an eV or more on such a carrier, even on one structure.", "The atoms then move, by 3.2 amu^½ Å in mass-weighted distance, and give 0.24 eV to phonons, so the emission peaks at 1.19 eV. That relaxation includes its change of +0.02 eV from the first supercell to the larger one in r²SCAN, since that cell changed the two charges' energies unequally. Of the first supercell's 0.22 eV, 0.03 eV is the correction for the cell's size, mostly for the ions' polarisation beyond it. The motion and its forces are only those within the cell. By the forces that set off that motion, the phonons' mean energy is 27 meV, and so the Huang–Rhys factor is 9.0. That makes the band 0.19 eV wide at half its height in the cold, and 0.27 eV at 300 K. The two states' parabolas cross 1.5 eV up, which is the classical barrier to capture without light. Any error in HSE06's gap passes into these energies. Stiff modes rule the phonons' mean energy, so the Huang–Rhys factor is a lower bound. This hybrid's light, as it's calculated here, wasn't checked against measurement.", "The level (+1/0) lies so near the valence-band top that the charge +1 may not be stable.", "The search can miss holes that are trapped on separate anions, and the hybrid was given a further start for them only where its notes say so, on one choice of atoms. So a state with several holes may lie lower than any here, by some tenths of an eV or more, which would move or add levels on the valence band's side."], "on DD-RSH-CAM": ["Our DFT code then relaxed the perfect cell and eight of the defect's structures in DD-RSH-CAM, on the same lattice. The perfect cell's atoms hardly moved. The valence-band top is the perfect cell's highest level, moved by DD-RSH-CAM's step from its k-point to the true top, and the gap of 2.3 eV is DD-RSH-CAM's by our DFT code. DD-RSH-CAM's share of exact exchange falls from 100% at short range to 11% at long range, which is the inverse of the crystal's electronic permittivity, and is half way between at 0.4 Å.", "A charge of +1 isn't counted, since its last carriers may belong to the host, and stay near the defect only in so small a cell. But it may be a real state of the defect.", "At each structure's end our DFT code searched for a lower electronic state, with the net spin free. The atoms were held in that search, so it can miss a state that is lower only once they have moved. For the states that count it found none more than 0.03 eV lower.", "At a charge of +1 the defect was also relaxed from the structure and spin that it has in HSE06, which gave no clearly lower state that it holds tightly.", "With r²SCAN, VASP also relaxed the states that are stable or nearly so in a larger supercell, of 128 atoms whose images lie 15.4 Å apart, and corrected them likewise. That changed their energies by +0.67 eV at +2, +0.32 eV at +1, +0.09 eV at 0, +0.03 eV at −1 and −0.14 eV at −2. DD-RSH-CAM wasn't run in that cell, and its energies at those charges are given the same changes. A still larger cell might move a level by up to as much again, either way. Any other charge takes the change of the nearest one that was repeated without a trapped carrier. Where its own hole is spread and not trapped, that state takes the change of the one without it.", "Counting from the valence-band top, the study from r²SCAN's energies, in HSE06's gap of 2.3 eV, has (0/−1) unsettled at 0.28 eV; (−1/−2) at 0.99 eV. That puts (−1/−2) 1.27 eV below HSE06's conduction-band bottom. That study's energy at a charge of −1 isn't plain r²SCAN's, whose self-interaction tends to spread a carrier. The trapped hole's energy is taken from its orbital, as calculated in the same structure without that carrier.", "At a charge of −2, it has 4 P at 2.48 Å, where Ga had 4 P at 2.36 Å. At a charge of −1, with one unpaired electron and 40% of the atoms' spin on one P, it has 4 P at 2.53 Å, where Ga had 4 P at 2.36 Å, and lies 0.4 Å off the site. At a charge of 0, with two unpaired electrons and 47% of the atoms' spin on two P, it has 4 P at 2.57 to 2.60 Å, where Ga had 4 P at 2.36 Å, and lies 0.4 Å off the site. At a charge of +1, with one unpaired electron and 41% of the atoms' spin on one P, it has 4 P at 2.70 to 2.80 Å, where Ga had 4 P at 2.36 Å, and lies 0.8 Å off the site, and one P atom has moved 1.1 Å away from the defect's site, and two P have formed a bond of 2.27 Å.", "At a charge of +2 it can rearrange, but the best such structure that was found misses being stable by 0.54 eV where it comes nearest: it has 5 P at 2.67 to 3.14 Å and 1 Ga at 3.10 Å, where Ga had 4 P at 2.36 Å, and lies 1.4 Å off the site, and 2 P atoms have moved 1.1 to 1.2 Å off their sites, and two P have formed a bond of 2.27 Å.", "The defect's own relaxation in DD-RSH-CAM gained 0.03 eV at +2, 0.03 eV at +1, 0.02 eV at 0, 0.01 eV at −1 and 0.01 eV at −2. With self-interaction taken out, the study in r²SCAN traps a hole 0.99 eV from the valence-band top, at a charge of −1. Methods can differ by half an eV or more on such a carrier, even on one structure.", "That relaxation includes its change of +0.02 eV from the first supercell to the larger one in r²SCAN, since that cell changed the two charges' energies unequally. Of the first supercell's 0.21 eV, 0.03 eV is the correction for the cell's size, mostly for the ions' polarisation beyond it. The motion and its forces are only those within the cell. By the forces that set off that motion, the phonons' mean energy is 27 meV, and so the Huang–Rhys factor is 8.5. That makes the band 0.19 eV wide at half its height in the cold, and 0.27 eV at 300 K. The two states' parabolas cross 1.4 eV up, which is the classical barrier to capture without light. Any error in DD-RSH-CAM's gap passes into these energies. Stiff modes rule the phonons' mean energy, so the Huang–Rhys factor is a lower bound. This hybrid's light, as it's calculated here, wasn't checked against measurement.", "The search can miss holes that are trapped on separate anions, and the hybrid was given a further start for them only where its notes say so, on one choice of atoms. So a state with several holes may lie lower than any here, by some tenths of an eV or more, which would move or add levels on the valence band's side."]}, "run_times": ["HSE06 single point, with a search for lower states, in our DFT code, 2 runs (54 atoms): 63 to 87 s each on 8 vCPUs (AMD EPYC).", "HSE06 relaxation, with a search for lower states, in our DFT code, 9 runs (54 atoms): 44 to 961 s each on 8 vCPUs (AMD EPYC, Intel Xeon).", "HSE06 band edges of the host in our DFT code (2 atoms): 6 s on 16 vCPUs (AMD EPYC).", "DD-RSH-CAM single point, with a search for lower states, in our DFT code, 2 runs (54 atoms): 98 to 125 s each on 8 vCPUs (AMD EPYC, Intel Xeon).", "DD-RSH-CAM relaxation, with a search for lower states, in our DFT code, 9 runs (54 atoms): 57 to 1,414 s each on 8 vCPUs (AMD EPYC, Intel Xeon).", "DD-RSH-CAM band edges of the host in our DFT code (2 atoms): 6 s on 16 vCPUs (AMD EPYC).", "HSE06 single point of a reference in our DFT code, 2 runs (1 to 4 atoms): 14 to 23 s each on 8 vCPUs (AMD EPYC).", "r²SCAN single point, with a search for lower states, in our DFT code, 4 runs (54 atoms): 28 to 98 s each on 8 vCPUs (AMD EPYC, Intel Xeon).", "r²SCAN single point of a reference in our DFT code, 2 runs (1 to 4 atoms): 6 s each on 8 vCPUs (AMD EPYC)."]}